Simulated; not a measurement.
{"formula": "Na3Ga(PO4)2", "space_group": "P-1", "property": "band gap under pressure", "method": {"name": "r²SCAN, from cells of slightly less and more volume with the shape and atoms relaxed, at 0 K", "program": "dft", "known_error": "In our tests of r²SCAN on nine mostly stiff crystals without moments, the gap's dE/d ln V was on average 1.0 eV from the measured one and its dE/dP 7 meV per GPa, though a soft crystal's error per GPa can be many times that."}, "notes": ["The remaining notes are on the crystal's structure and ground state.", "The gap in r²SCAN is typically 20 to 30% too narrow, by our tests."], "values": {"gap_slope_with_pressure_meV_per_GPa": 61.2, "gap_slope_with_log_volume_eV": -3.2, "least_direct_gap_slope_with_log_volume_eV": -3.03, "hydrostatic_bulk_modulus_GPa": 52.3}, "structure": {"cell": {"a": 8.79, "b": 8.865, "c": 9.233, "alpha": 89.29, "beta": 70.77, "gamma": 87.86}, "sites": [["Na", "2i", 0.0575, 0.076, 0.3219], ["Na", "2i", 0.073, 0.6624, 0.3872], ["Na", "2i", 0.1016, 0.2035, 0.9117], ["Na", "2i", 0.3078, 0.4103, 0.5709], ["Na", "2i", 0.3397, 0.7482, 0.6148], ["Na", "2i", 0.3517, 0.2622, 0.1852], ["Ga", "2i", 0.2518, 0.5797, 0.0125], ["Ga", "2i", 0.4759, 0.0785, 0.7472], ["P", "2i", 0.0315, 0.6007, 0.7897], ["P", "2i", 0.2798, 0.0975, 0.5139], ["P", "2i", 0.2863, 0.9101, 0.0496], ["P", "2i", 0.4668, 0.5755, 0.2353], ["O", "2i", 0.0353, 0.5578, 0.1442], ["O", "2i", 0.0996, 0.2772, 0.1542], ["O", "2i", 0.102, 0.5847, 0.6154], ["O", "2i", 0.1124, 0.8834, 0.1428], ["O", "2i", 0.1793, 0.2197, 0.4656], ["O", "2i", 0.1747, 0.6356, 0.8464], ["O", "2i", 0.2032, 0.9451, 0.5371], ["O", "2i", 0.2971, 0.0201, 0.9142], ["O", "2i", 0.3103, 0.157, 0.6599], ["O", "2i", 0.3176, 0.5305, 0.1943], ["O", "2i", 0.374, 0.7582, 0.9815], ["O", "2i", 0.3704, 0.986, 0.1512], ["O", "2i", 0.3806, 0.4123, 0.9093], ["O", "2i", 0.4272, 0.7338, 0.3113], ["O", "2i", 0.4521, 0.0864, 0.3862], ["O", "2i", 0.4965, 0.4605, 0.3464]], "relaxed_in": "r²SCAN", "starting_structure": "a measured one from the Crystallography Open Database"}, "ground_state": {"method": "r²SCAN", "program": "dft", "energy_above_hull_meV_per_atom": 0, "band_gap_eV": 5.04, "magnetic_order": "none"}, "notes_on_the_results": {"notes": ["With 2% less and more volume (steps of 0.02 in ln V), and the shape and atoms relaxed, the pressure changes by +1.12 and −0.97 GPa, which is a bulk modulus of 52.3 GPa. Each 1% of volume changes a by 0.39%, b by 0.28% and c by 0.29%, and the angles too.", "The r²SCAN gap changes by +61 meV when squeezed and by −67 meV when stretched, so dE/d ln V is −3.20 eV and dE/dP is 61.2 meV per GPa.", "The least direct gap changes by +60 meV when squeezed and by −61 meV when stretched, so its dE/d ln V is −3.03 eV and its dE/dP is 57.8 meV per GPa."]}, "run_times": {"this_property": ["r²SCAN relaxation in a fixed cell, 9 runs (56 atoms, 72 k-points): from 55 s (3 steps) to 2.9 min (5 steps) on 16 vCPUs (Intel Xeon), summing to 16 min.", "r²SCAN single point with band energies, 3 runs (56 atoms, 3×3×3 k-mesh, bands at 56 k-points): 41 to 63 s each on 16 vCPUs (Intel Xeon), summing to 2.5 min.", "Together these used 5.0 vCPU-hours."]}}